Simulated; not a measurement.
{"formula": "Sn5Te7", "space_group": "C2/m", "property": "Bader charges", "method": {"name": "r²SCAN+rVV10, with Bader's analysis of the density", "program": "our DFT code", "known_error": "In our tests on over 100 crystals, our DFT code's and VASP's mean charges of an element differed by 0.01 e in the median, and by about 0.3 e at most, in perchlorates, where our DFT code's match a calculation with all the electrons."}, "notes": ["Sites are numbered by element in the order of the structure's list, and are given only where an element's atoms differ by 0.05 e or more.", "A Bader charge is not an oxidation state: in a salt it's usually smaller, and in an alloy it also counts how the atoms share the space.", "Our own script averages the atoms' charges, and gives any maximum of the density on a bond between two like atoms of a non-metal or metalloid to those atoms.", "Electrons between the atoms, as in an electride, count as an atom's unless the density has a maximum there.", "The values leave out spin–orbit coupling."], "caution": "The crystal's structure or ground state is in some doubt; see the notes after the results.", "structure": {"cell": {"a": 14.031, "b": 4.31, "c": 13.247, "beta": 103.44}, "sites": [["Sn", "2a", 0, 0, 0], ["Sn", "4i", 0.1275, 0, 0.4405], ["Sn", "4i", 0.3294, 0, 0.1781], ["Te", "2d", 0, 0.5, 0.5], ["Te", "4i", 0.0187, 0, 0.7834], ["Te", "4i", 0.2689, 0, 0.6447], ["Te", "4i", 0.3477, 0, 0.9566]], "relaxed_in": "r²SCAN+rVV10", "starting_structure": "a calculated one from the Alexandria database"}, "values": {"mean_charges_e": {"Sn": 0.75, "Te": -0.54}, "charges_of_unlike_sites_e": {"Sn1": 0.85, "Sn2": 0.77, "Sn3": 0.68}, "mean_basin_volumes_Å3": {"Sn": 24.3, "Te": 38.3}}, "ground_state": {"method": "r²SCAN+rVV10", "program": "our DFT code", "energy_above_hull_meV_per_atom": 42, "magnetic_order": "none"}, "notes_on_the_results": {"notes": ["The remaining notes are on the crystal's structure and ground state.", "Another structure of this formula, one built by analogy with a form of Sn₄SbTe₇, in space group P-3m1, lies 42 meV per atom below the crystal."]}, "run_times": {"this_property": ["Our DFT code, r²SCAN+rVV10 single point with Bader charges (12 atoms, 240 k-points): 29 s on 16 vCPUs (AMD EPYC)."]}}